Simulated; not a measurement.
{"formula": "InAlN2", "space_group": "I-42d", "property": "point defect", "of": {"defect": "interstitial H"}, "method": {"name": "DD-RSH-CAM supercell at one k-point, with the atoms held where r²SCAN left them after a search in PBEsol, and corrected for its size", "program": "VASP 6.6.1, with our DFT code for the band gap and the permittivities, and pydefect 0.10.1 for the correction", "known_error": "Hydrogen's levels were 0.13 eV from measured ones on average in eight semiconductors."}, "notes": ["Charges from +1 to −1 were calculated, in a supercell of 80 atoms whose images lie 10.3 Å apart. There, at one mean-value k-point, away from Γ, VASP relaxed ten defect structures with PBEsol, and then, with r²SCAN, the best at each charge that the defect held. A relaxation stops, often at its first step in the second functional, once it is predicted to gain under 4 meV more in the first or 8 meV in the second, and that gain is counted. One that runs out of steps may have up to 50 meV left. The size correction (after Kumagai and Oba) uses a static permittivity of 10.1 to 10.4 by axis.", "VASP then ran DD-RSH-CAM on four of the defect's structures and on the perfect cell, with the atoms held. Those are the states that were stable in r²SCAN or might become so, and the hybrid hasn't tested any other charge. The valence-band top is the perfect cell's highest level, moved by r²SCAN's step from its k-point to the true top, and the gap of 2.9 eV is DD-RSH-CAM's by our DFT code. DD-RSH-CAM's share of exact exchange falls from 100% at short range to 18% at long range, which is the inverse of the crystal's electronic permittivity, and is half way between at 0.3 Å.", "Only its likeliest places were calculated, so a lower one may have been missed. Only the nearest neighbours are listed, so longer bonds may be left out.", "A shallow level's depth isn't the hybrid's own, since the model takes its mass and permittivity from the study in r²SCAN.", "The remaining notes are on the crystal's structure and ground state.", "The gap in r²SCAN is typically 20 to 30% too narrow, by our tests."], "caution": "Some of these results are doubtful; see the notes after them.", "values": {"host_band_gap_eV": 2.9, "stable_charges": [1, 0], "transition_levels": [{"charges": "+1/0", "above_valence_band_eV": 2.88, "below_conduction_band_eV": 0.03, "kind": "shallow donor"}]}, "structure": {"cell": {"a": 4.707, "c": 9.184}, "sites": [["In", "4a", 0, 0, 0], ["Al", "4b", 0, 0, 0.5], ["N", "8d", 0.2985, 0.25, 0.125]], "relaxed_in": "r²SCAN", "starting_structure": "a calculated one from the Alexandria database"}, "ground_state": {"method": "r²SCAN", "program": "our DFT code", "energy_above_hull_meV_per_atom": 35, "magnetic_order": "none"}, "notes_on_the_results": {"notes": ["As the Fermi level rises through the gap, the defect's charge goes from +1 to 0. (+1/0) is shallow: no deeper state of its electron was found, and a hydrogen-like model with a calculated band mass of 0.21 free-electron masses binds it by roughly 0.028 eV. No negative state was found to be stable in the gap (though the crossing (+1/−1) lies only 0.39 eV inside the conduction band).", "Counting from the valence-band top, the study from r²SCAN's energies, in HSE06's gap of 2.5 eV, has (+1/0) shallow, about 0.028 eV from the conduction-band bottom by a hydrogen-like model.", "At a charge of +1, it has 1 N at 1.05 Å.", "These further numbers aren't settled. Another state at a charge of 0 isn't counted, since some of the charge is in a band. If it is counted, then by DD-RSH-CAM's own states, at +1, 0 and −1, (+1/0) lies 0.35 eV inside the conduction band. The energy of so spread an electron depends on the cell. At its one k-point, the perfect crystal's lowest empty level lies 0.88 eV above the conduction-band bottom, and the electron gains up to 0.32 eV by exchange with itself.", "The remaining notes are on the crystal's structure and ground state.", "Another structure of this formula, one from the Materials Project in space group Pna2_1, lies 22 meV per atom below the crystal."]}, "run_times": {"this_property": ["Our DFT code, r²SCAN DFPT permittivity and Born charges with their ground state (8 atoms, 128 k-points, further k-points of its own for the field's response): 26 s on 4 vCPUs (AMD EPYC).", "Our DFT code, RPA@r²SCAN dielectric matrix at one q-point with its ground state (8 atoms, 9 k-points, 913 empty bands, 150 eV screening cutoff): 19 s on 16 vCPUs (AMD EPYC).", "Our DFT code, DD-RSH-CAM single point (8 atoms, 5×5×5 k-mesh): 19 s on 16 vCPUs (AMD EPYC).", "Our DFT code, r²SCAN single point (8 atoms, 5×5×5 k-mesh): 5 s on 4 vCPUs (AMD EPYC).", "Our DFT code, HSE06 single point (8 atoms, 5×5×5 k-mesh): 16 s on 16 vCPUs (AMD EPYC).", "Our DFT code, r²SCAN single point with band energies (8 atoms, 6×6×6 k-mesh, bands at 4 k-points): 7 s on 4 vCPUs (AMD EPYC).", "Our DFT code, r²SCAN DFPT Γ-point phonons, permittivity and Born charges with their ground state (8 atoms, 128 k-points, further k-points of its own for the field's response): 21 s on 16 vCPUs (AMD EPYC).", "pydefect, finite-size charge corrections, 12 runs: 2 s each on 4 vCPUs (AMD EPYC), summing to 24 s.", "Its runs, timed or not, include those on the perfect crystal, and the semilocal search for the defect's structures."]}}